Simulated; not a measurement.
{"formula": "GdPd2Cd", "space_group": "P6_3/mmc", "property": "relaxed structure and formation energy", "method": {"name": "r²SCAN", "program": "dft", "known_error": "On alloys and other crystals with few anions or none in our tests, it missed measured formation enthalpies by 0.05 eV per atom and volumes by 1.5% on average. Its competing phases and elements may have used any of our builds. Put on one zero, their energies agreed within 0.13 meV per atom in nine of ten, but about one magnetic run in fifty ended in another state."}, "notes": ["A learned potential took the relaxation's first steps, and DFT finished it. No distortion of lower symmetry was looked for, except any that an order of spins or orbitals brings, so the crystal may be unstable against one.", "The hull is built from a list of measured and predicted phases of these elements, in the same method. Most of those were relaxed by a learned potential and then loosely by DFT, which in a few left the potential's cell as it was.", "In our tests the cohesive energies of 22 transition metals missed by 0.4 eV per atom on average, and a compound carries its elements' errors in proportion.", "The states at the Fermi level are averaged over about 0.1 eV.", "r²SCAN can choose the wrong magnetic order in a metal."], "caution": "Some of these results are doubtful; see the notes after them.", "values": {"formation_energy_eV_per_atom": -0.729, "energy_above_hull_meV_per_atom": 0, "cohesive_energy_eV_per_atom": 4.05, "band_gap_eV": 0.0, "states_at_fermi_level_per_eV_per_atom": 0.43, "unenhanced_sommerfeld_coefficient_mJ_per_K2_per_mol_of_atoms": 1.02, "density_g_per_cm3": 9.87, "volume_Å3_per_atom": 20.3, "magnetic_order": "ferromagnetic", "kind_of_order_is_decided_in_this_method": false, "net_moment_μB_per_formula_unit": 7.26, "dimensions_of_bonding": 3, "is_polar": false, "nearest_neighbours_Å": {"Pd–Cd": 2.76, "Gd–Pd": 3.0}, "neighbours": {"Gd": "8 Pd (2 at 3.00 and 6 at 3.02 Å) and 6 Cd at 3.46 Å", "Pd": "3 Cd at 2.76 Å, 4 Pd (1 at 2.89 and 3 at 3.07 Å) and 4 Gd (1 at 3.00 and 3 at 3.02 Å)", "Cd": "6 Pd at 2.76 Å and 6 Gd at 3.46 Å"}, "lowest_mixture_of_other_formulas": [{"formula": "Gd6Pd13Cd4", "space_group": "Im-3m", "share_of_atoms": 0.767, "formation_energy_eV_per_atom": -0.768, "structure_is_by_analogy": true}, {"formula": "GdPdCd2", "space_group": "Cmcm", "share_of_atoms": 0.2, "formation_energy_eV_per_atom": -0.57, "structure_is_by_analogy": true}, {"formula": "PdCd", "space_group": "P4/mmm", "share_of_atoms": 0.033, "formation_energy_eV_per_atom": -0.46, "structure_is_from": "the Materials Project"}], "energy_above_that_mixture_meV_per_atom": -11}, "structure": {"cell": {"a": 4.595, "c": 8.882}, "sites": [["Gd", "2c", "1/3", "2/3", 0.25], ["Pd", "4f", "1/3", "2/3", 0.5873], ["Cd", "2a", 0, 0, 0]], "relaxed_in": "r²SCAN", "before_relaxation": {"source": "a guess, made by putting other elements into another crystal's structure, and relaxing or resizing it with learned potentials", "space_group": "P6_3/mmc", "cell": {"a": 4.613, "c": 8.814}, "sites": [["Gd", "2c", "1/3", "2/3", 0.25], ["Pd", "4f", "1/3", "2/3", 0.5871], ["Cd", "2a", 0, 0, 0]]}}, "notes_on_the_results": {"notes": ["The formation energy is relative to ferromagnetic hcp Gd, fcc Pd (ferromagnetic in r²SCAN, unlike the real metal; the moments lower that metal by about 10 meV per Pd atom) and hcp Cd.", "Learned potentials relaxed some other structures of this formula and put them higher, and DFT didn't calculate them, so one may still be lower. The nearest is in space group Fm-3m, and is estimated to lie about 30 meV per atom higher.", "The relaxed crystal is itself among the listed phases, one built by analogy with a form of YPd₂Al.", "The magnetic order is undecided, since the lowest states are too close to rank with confidence."]}, "run_times": {"relaxation_and_ground_state": ["The learned potential PET-OMat, first guess at the structure, which DFT may not use (8 atoms): 7 s on 4 vCPUs (AMD EPYC).", "r²SCAN single point, 5 runs (8 atoms, spin-polarised): from 5 s (75 k-points) to 17 s (864 k-points) on 4 vCPUs (AMD EPYC), summing to 56 s.", "r²SCAN single point, 6 runs (16 atoms, spin-polarised): from 7 s (128 k-points, light settings) to 72 s (432 k-points) on 16 vCPUs, summing to 3.4 min.", "r²SCAN relaxation (8 atoms, 320 k-points, spin-polarised, 5 steps): 18 s on 16 vCPUs (Intel Xeon).", "r²SCAN single point with band energies (8 atoms, 864 k-points, bands at 128 k-points, spin-polarised): 67 s on 16 vCPUs (Intel Xeon).", "Together these used 81 vCPU-minutes."]}}